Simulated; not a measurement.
{"formula": "AuCd", "space_group": "Pmma", "property": "plasma frequency and Fermi velocity", "method": {"name": "r²SCAN", "program": "The DFT code and BoltzTraP2 26.3.1", "known_error": "In our tests on 28 metals, its plasma frequencies missed the measured ones by 13% in the median and were mostly too high, most of all in the magnets Fe and FeSn, at 1.7 and 2.6 times the measured."}, "notes": ["BoltzTraP2 interpolated the bands from 440 irreducible k-points. The sums over the Fermi surface are at 300 K, without spin–orbit coupling. The plasma frequency is Drude's, unscreened. All electrons are taken to have one mean free path λ, which isn't calculated. Correlations that make electrons heavier are left out."], "structure": {"cell": {"a": 4.764, "b": 3.232, "c": 4.888}, "sites": [["Au", "2e", 0.25, 0, 0.1994], ["Cd", "2f", 0.25, 0.5, 0.7048]], "relaxed_in": "r²SCAN", "starting_structure": "a measured one from the Crystallography Open Database"}, "values": {"plasma_frequency_eV": 8.67, "rms_fermi_velocity_1e5_m_per_s": 14.6, "resistivity_times_mean_free_path_1e-16_ohm_m2": 9.8, "lowest_plasma_frequency_eV": 8.36, "highest_plasma_frequency_eV": 8.99, "resistivity_times_mean_free_path_along_best_axis_1e-16_ohm_m2": 9.16, "resistivity_times_mean_free_path_along_worst_axis_1e-16_ohm_m2": 10.7}, "ground_state": {"method": "r²SCAN", "program": "dft", "energy_above_hull_meV_per_atom": 0, "magnetic_order": "none"}, "notes_on_the_results": {"notes": ["The plasma frequency is 8.99 eV along a, 8.66 along c and 8.36 along b, with a root mean square of 8.67. On their own k-mesh, these sums have 0.26 states per eV and atom at the Fermi level.", "The resistivity times λ is 9.16 × 10⁻¹⁶ Ω m² along a, 9.67 along c and 10.7 along b, with a harmonic mean of 9.80."]}, "run_times": {"this_property": ["r²SCAN single point with band energies, 3 runs (4 atoms, 588 k-points): from 10 s (bands at 176 k-points) to 15 s (bands at 320 k-points) on 4 vCPUs (AMD EPYC), summing to 38 s.", "BoltzTraP2, band interpolation and Boltzmann transport, 2 runs (4 atoms, 3 bands): 9 s (440 irreducible k-points) and 10 s (176 irreducible k-points) on 4 vCPUs (AMD EPYC).", "Together these used 3.8 vCPU-minutes."]}}